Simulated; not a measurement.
{"formula": "HgI2", "space_group": "P4_2/nmc", "property": "surface energy and band edges", "of": {"face": "(0 0 1)", "termination": "I, with Hg at 1.76 Å beneath it as cut"}, "method": {"name": "r²SCAN+rVV10 on a slab, with HSE06 for the band edges that are marked so", "program": "dft", "known_error": "In our tests on ten faces, ionisation energies were on average 0.4 eV off in HSE06 and 0.8 in r²SCAN, and up to 1.1 and 1.7 too low (MgO), and seven faces' affinities 0.3 and 0.4 eV off on average, and up to 0.9 and 1.2; the surface energy is untested."}, "notes": ["Layers, chains or molecules can stay where the learned potential left them, with forces under the limit, so the outer atoms' moves are unsure.", "The cut breaks no bond between nearest neighbours.", "The slab is bare and stoichiometric. A learned potential (PET-OMat) chose its cut and starting positions, from which r²SCAN+rVV10 relaxed it, with its middle held. A reconstruction may have been missed.", "The remaining notes are on the crystal's structure and ground state.", "The gap of a halide in r²SCAN+rVV10 is typically 25 to 35% too narrow, by our tests.", "With spin–orbit coupling a gap in r²SCAN+rVV10 is usually too narrow, so it needn't be nearer the real one than the gap without."], "structure": {"origin_choice": 2, "cell": {"a": 4.4, "c": 12.466}, "sites": [["Hg", "2a", 0.75, 0.25, 0.75], ["I", "4d", 0.25, 0.25, 0.1085]], "relaxed_in": "r²SCAN+rVV10", "starting_structure": "a measured one from the Crystallography Open Database", "slab": {"atoms": 12, "thickness_A": 24.9, "surface_cell": {"a": 4.4, "b": 4.4, "gamma": 90.0}}}, "values": {"surface_energy_J_per_m2": 0.12, "cleavage_energy_meV_per_A2": 14.7, "ionisation_energy_eV": 6.2, "electron_affinity_eV": 4.74, "ionisation_energy_hse06_eV": 6.56, "electron_affinity_hse06_eV": 4.51, "gap_at_face_eV": 1.46, "tensile_surface_stress_averaged_over_directions_N_per_m": 0.1, "outer_atoms_move_out_from_slab_middle_A": {"I": 0.03}}, "ground_state": {"method": "r²SCAN+rVV10", "program": "dft", "energy_above_hull_meV_per_atom": 0, "magnetic_order": "none"}, "notes_on_the_results": {"notes": ["The values leave out spin–orbit coupling, which takes the crystal's gap from 1.46 to 1.17 eV, and can move both band edges."]}, "run_times": {"this_property": ["The learned potential PET-OMat, first guess at the structure, which DFT may not use (6 atoms): 13 s on 4 vCPUs (AMD EPYC).", "The learned potential PET-OMat, screening and relaxations of candidate slabs, 3 runs (at most 128 atoms): from 46 s (1 face) to 3.6 min (13 faces) on 16 vCPUs (Intel Xeon), summing to 5.2 min.", "r²SCAN+rVV10 relaxation in a fixed cell (6 atoms, 16 k-points, cell with vacuum, 5 steps): 17 s on 4 vCPUs (Intel Xeon).", "r²SCAN+rVV10 relaxation in a fixed cell, 7 runs (cell with vacuum): from 10 s (12 atoms, 16 k-points, 2 steps) to 2.0 min (48 atoms, 3 k-points, 9 steps) on 16 vCPUs (Intel Xeon), summing to 8.1 min.", "r²SCAN+rVV10 single point, 8 runs: from 6 s (6 atoms, 9 k-points, cell with vacuum) to 44 s (30 atoms, 2 k-points, cell with vacuum) on 4 vCPUs (Intel Xeon), summing to 2.8 min.", "r²SCAN+rVV10 single point, 7 runs (cell with vacuum): from 11 s (30 atoms, 2 k-points) to 74 s (48 atoms, 8 k-points) on 16 vCPUs (Intel Xeon), summing to 5.1 min.", "r²SCAN+rVV10 single point with band energies, 4 runs (cell with vacuum): from 15 s (12 atoms, 25 k-points, bands at 39 k-points) to 2.8 min (48 atoms, 8 k-points, bands at 17 k-points) on 16 vCPUs, summing to 7.8 min.", "r²SCAN+rVV10 single point with band energies, 2 runs (6 atoms, bands at 1 k-point): 6 s (36 k-points) and 8 s (72 k-points) on 4 vCPUs (Intel Xeon).", "HSE06 single point with band energies (6 atoms, 72 k-points, bands at 1 k-point): 17 s on 16 vCPUs (Intel Xeon).", "HSE06 single point, 4 runs (cell with vacuum): from 12 s (6 atoms, 9 k-points) to 1.7 min (30 atoms, 2 k-points) on 16 vCPUs, summing to 4.9 min.", "Together these used 8.6 vCPU-hours.", "These runs were for 4 cuts of its faces together."]}}